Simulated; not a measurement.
{"series": "ScBr* → Sc* + Br* on Al₃Sc(111)", "what_changes": "the layer that covers the face", "about": "These values are gathered from the members' own records, and the series may have further members that aren't given here. A pair of members is compared in the methods that have both. The methods disagree on it if two put it in opposite orders, each by more than any stated margin, and it's otherwise too close to tell if one is within that margin. Signs are counted likewise. A percentage is null where the mean size is within the margin. Agreement between methods doesn't show that they're right.", "quantities": [{"quantity": "the top above the reactants, in eV", "methods_and_checks": ["Plane-wave PAW DFT. rev-vdW-DF2 made the structures and vibrations, from starts that learned potentials proposed, and r²SCAN+rVV10, optB88-vdW and RPBE are single points on those structures. optB88-vdW is close kin to rev-vdW-DF2, so their agreement shows little. RPBE has no dispersion, so it binds large fragments too weakly, to the slab and to each other. A star marks what is adsorbed. Energies are electronic, with no zero-point energy unless they say so. PET-MAD ran with D3 dispersion. A covered cell keeps its whole layer, and no barrier to getting through that is counted. Against 15 barriers of small molecules on Ru, Rh, Ir and NiAl, derived from measurements (three are those of functionals that match molecular beams, one of them RPBE), the mean absolute error was 0.41 eV (46% of the mean size) in rev-vdW-DF2, 0.50 (55%) in r²SCAN+rVV10, 0.35 (39%) in optB88-vdW and 0.16 (18%) in RPBE. On average rev-vdW-DF2 put the 7 from the gas 0.56 eV (77%) too low, the 5 splittings on the surface 0.29 eV (31%) too low and the 3 recombinations 0.28 eV (22%) too high. In rev-vdW-DF2, 29 differences between them of over 0.2 eV (0.87 on average) were 58% off, and 86% had the right sign. So rev-vdW-DF2 missed our pass mark (0.2 eV and 25%, with differences under 50% off and 85% right in sign). RPBE met it. Trends between faces are barely tested. No measured case had a halogen, a precursor or a large ligand, or was on Mo or a silicide. That check is of clean faces. Among spectators only two values were checked, water's binding among O on Ru and CO's barrier to burning among O on Rh (with 0.44 of a layer, against the measured 0.5), and the mean absolute error was 0.18 eV (20% of the mean size) in rev-vdW-DF2, 0.33 (37%) in r²SCAN+rVV10, 0.18 (21%) in optB88-vdW and 0.27 (30%) in RPBE. These are too few for a pass."], "members": [{"member": "none", "rev-vdW-DF2": 1.0, "r²SCAN+rVV10": 1.15, "optB88-vdW": 1.01, "RPBE": 1.06}, {"member": "N*, 14 in the cell, or 12.1 a nm²", "note": "Its own record lists doubts. ", "rev-vdW-DF2": 0.92, "r²SCAN+rVV10": 0.88, "optB88-vdW": 1.03, "RPBE": 1.13}, {"member": "Al*, 16 in the cell, or 13.8 a nm²", "rev-vdW-DF2": 1.23, "r²SCAN+rVV10": 1.42, "optB88-vdW": 1.24, "RPBE": 1.53}], "agreement": {"margin": 0.05, "all methods but RPBE": {"on_each_member's_sign": {"agree": 3, "disagree": 0}, "on_each_pair's_order": {"agree": 2, "disagree": 0, "too_close_to_tell": 1}}, "all methods": {"on_each_member's_sign": {"agree": 3, "disagree": 0}, "on_each_pair's_order": {"agree": 2, "disagree": 1}}, "r²SCAN+rVV10 against rev-vdW-DF2": {"on_each_member's_sign": {"agree": 3, "disagree": 0}, "on_each_pair's_order": {"agree": 3, "disagree": 0}, "mean_difference": 0.1, "mean_absolute_difference_as_percent_of_the_mean_size": 12.1, "mean_absolute_difference_in_changes_between_members_as_percent_of_their_mean_size": 74.2}, "optB88-vdW against rev-vdW-DF2": {"on_each_member's_sign": {"agree": 3, "disagree": 0}, "on_each_pair's_order": {"agree": 2, "disagree": 0, "too_close_to_tell": 1}, "mean_difference": 0.0433, "mean_absolute_difference_as_percent_of_the_mean_size": 4.1, "mean_absolute_difference_in_changes_between_members_as_percent_of_their_mean_size": 32.3}, "RPBE against rev-vdW-DF2": {"on_each_member's_sign": {"agree": 3, "disagree": 0}, "on_each_pair's_order": {"agree": 2, "disagree": 1}, "mean_difference": 0.19, "mean_absolute_difference_as_percent_of_the_mean_size": 18.1, "mean_absolute_difference_in_changes_between_members_as_percent_of_their_mean_size": 77.4}}}]}